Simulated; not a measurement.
{"formula": "Mg5ZnIn2", "space_group": "P6_3/mmc", "property": "relaxed structure and formation energy", "method": {"name": "r²SCAN", "program": "dft", "known_error": "On alloys and other crystals with few anions or none in our tests, it missed measured formation enthalpies by 0.05 eV per atom and volumes by 1.5% on average. Its competing phases and elements may have used any of our builds. Put on one zero, their energies agreed within 0.13 meV per atom in nine of ten, but about one magnetic run in fifty ended in another state."}, "notes": ["A learned potential took the relaxation's first steps, and DFT finished it. No distortion of lower symmetry was looked for, except any that an order of spins or orbitals brings, so the crystal may be unstable against one.", "The hull is built from a list of measured and predicted phases of these elements, in the same method. Most of those were relaxed by a learned potential and then loosely by DFT, which in a few left the potential's cell as it was.", "The states at the Fermi level are averaged over about 0.1 eV.", "A label such as Mg1 counts that element's sites, in the structure's order.", "The formation energy is relative to hcp Mg, hcp Zn and tetragonal In.", "Our list of phases has no other structure of this formula, so none was compared."], "structure": {"cell": {"a": 4.786, "c": 18.462}, "sites": [["Mg", "2c", "1/3", "2/3", 0.25], ["Mg", "4e", 0, 0, 0.1637], ["Mg", "4f", "1/3", "2/3", 0.0533], ["Zn", "2d", "1/3", "2/3", 0.75], ["In", "4f", "1/3", "2/3", 0.6051]], "relaxed_in": "r²SCAN", "before_relaxation": {"source": "a calculated one from the Alexandria database", "space_group": "P6_3/mmc", "cell": {"a": 4.757, "c": 19.286}, "sites": [["Mg", "2c", "1/3", "2/3", 0.25], ["Mg", "4e", 0, 0, 0.1666], ["Mg", "4f", "1/3", "2/3", 0.0501], ["Zn", "2d", "1/3", "2/3", 0.75], ["In", "4f", "1/3", "2/3", 0.6053]]}}, "values": {"formation_energy_eV_per_atom": -0.059, "energy_above_hull_meV_per_atom": 73, "cohesive_energy_eV_per_atom": 1.91, "band_gap_eV": 0.0, "states_at_fermi_level_per_eV_per_atom": 0.28, "unenhanced_sommerfeld_coefficient_mJ_per_K2_per_mol_of_atoms": 0.67, "density_g_per_cm3": 3.78, "volume_Å3_per_atom": 22.89, "magnetic_order": "none", "dimensions_of_bonding": 3, "is_polar": false, "nearest_neighbours_Å": {"Zn–In": 2.68, "Mg–Zn": 2.76, "Mg–In": 2.92}, "neighbours": {"Mg1": "3 Zn at 2.76 Å and 8 Mg (6 at 3.19 and 2 at 3.63 Å)", "Mg2": "3 In at 2.97 Å, 7 Mg (4 at 3.19 and 3 at 3.43 Å) and 3 Zn at 3.19 Å", "Mg3": "4 In at 2.92 Å and 7 Mg (3 at 3.39, 3 at 3.43 and 1 at 3.63 Å)", "Zn": "2 In at 2.68 Å and 9 Mg (3 at 2.76 and 6 at 3.19 Å)", "In": "1 Zn at 2.68 Å and 7 Mg (4 at 2.92 and 3 at 2.97 Å)"}, "lowest_mixture_of_other_formulas": [{"formula": "Mg5In2", "space_group": "Ibam", "share_of_atoms": 0.438, "formation_energy_eV_per_atom": -0.119, "structure_is_from": "the Materials Project"}, {"formula": "Mg2In", "space_group": "P-62m", "share_of_atoms": 0.375, "formation_energy_eV_per_atom": -0.13, "structure_is_from": "the Materials Project"}, {"formula": "MgZn2", "space_group": "P6_3/mmc", "share_of_atoms": 0.188, "formation_energy_eV_per_atom": -0.165, "structure_is_from": "the Materials Project"}], "energy_above_that_mixture_meV_per_atom": 73}, "notes_on_the_results": {"notes": ["No moments survive from a start with parallel spins."]}, "run_times": {"relaxation_and_ground_state": ["The learned potential PET-MAD, first guess at the structure, which DFT may not use (16 atoms): 13 s on 4 vCPUs (Intel Xeon).", "r²SCAN single point, 3 runs (16 atoms): from 9 s (128 k-points, light settings) to 28 s (50 k-points, spin-polarised) on 4 vCPUs (Intel Xeon), summing to 55 s.", "r²SCAN single point (16 atoms, 363 k-points): 11 s on 16 vCPUs (Intel Xeon).", "r²SCAN relaxation, 2 runs (16 atoms): 5 s (128 k-points, 4 steps) and 7 s (363 k-points, 5 steps) on 16 vCPUs (AMD EPYC).", "r²SCAN single point with band energies (16 atoms, 192 k-points, bands at 78 k-points): 6 s on 16 vCPUs (AMD EPYC).", "Together these used 12 vCPU-minutes."]}}